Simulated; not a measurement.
{"formula": "HgCrTeO6", "space_group": "C2/c", "property": "orbital make-up of the electronic states", "method": {"name": "r²SCAN, with Löwdin's projections of the states", "program": "our DFT code", "known_error": "In our tests on 61 crystals, our DFT code and VASP agreed within 0.05 eV on a centre and 1 point on a share nine times in ten, but another choice of orbitals often changes a share by 10 to 60% of itself, and typically moves a centre by 0.1 eV, or by 0.3 for an early metal's d and 0.7 for a metal's p."}, "notes": ["Our DFT code projects the states on free atoms' orbitals, made orthogonal by Löwdin's method, and our own script averages over energy, so counts and shares are approximate.", "A shell's centre is the mean energy of the middle 80% of its filled states, over all its element's atoms, and its marks are the means around their 10% and 90% points. Its count includes its share of the bonds, so a formally empty shell has one too.", "What a shell has below the lowest energy that is counted, as in the 2s bands of N, O and F, is left out, so its count can be short.", "Energies are from the valence-band top, and states are counted down to −12 eV, or −17 for Hg 5d and Te 5s. A shell may have gaps between its marks, so its centre is a mean and needn't be a level. Weight in a distant band can pull a mark far out, and the centre too.", "The shares of the highest filled and the lowest empty state are means over any states that are degenerate with them. Those within 0.3 eV can differ, since a flatter band nearby can outweigh that state.", "The rest of the states lies in shells that aren't named, such as most elements' outer s, or in no orbital, as between the atoms. Most metals' empty p shells aren't projected on, so their neighbours' counts and shares take in part of that weight.", "These states are calculated without spin–orbit coupling, which would split Hg 5d and Te 5p.", "The remaining notes are on the crystal's structure and ground state.", "r²SCAN can choose the wrong magnetic order, or give one to a crystal that really has none."], "caution": "The crystal's structure or ground state is in some doubt; see the notes after the results.", "structure": {"cell": {"a": 5.089, "b": 9.047, "c": 10.217, "beta": 96.16}, "sites": [["Hg", "4a", 0, 0, 0], ["Cr", "4e", 0, 0.3021, 0.25], ["Te", "4e", 0, 0.6217, 0.25], ["O", "8f", 0.1047, 0.4563, 0.1472], ["O", "8f", 0.1695, 0.1478, 0.1387], ["O", "8f", 0.1841, 0.2411, 0.6489]], "relaxed_in": "r²SCAN", "starting_structure": "a calculated one from the Open Quantum Materials Database"}, "values": {"filled_shells": {"Hg 5d": {"electrons_per_atom": 9.8, "centre_eV": -5.4, "lower_mark_eV": -6.8, "upper_mark_eV": -3.2}, "Cr 3d": {"electrons_per_atom": 3.9, "centre_eV": -2.93, "lower_mark_eV": -6.0, "upper_mark_eV": -0.2}, "Te 5s": {"electrons_per_atom": 0.7, "centre_eV": -10.13, "lower_mark_eV": -10.5, "upper_mark_eV": -6.0}, "Te 5p": {"electrons_per_atom": 1.2, "centre_eV": -6.13, "lower_mark_eV": -7.4, "upper_mark_eV": -3.6}, "O 2p": {"electrons_per_atom": 4.9, "centre_eV": -3.46, "lower_mark_eV": -6.7, "upper_mark_eV": -1.5}}, "shares_within_0.3_eV_of_the_valence_band_top_percent": {"Cr 3d": 53, "O 2p": 41, "Te 5p": 1, "Te 5s": 1, "Hg 5d": 1, "the rest": 4}, "shares_within_0.3_eV_of_the_conduction_band_bottom_percent": {"Cr 3d": 58, "O 2p": 35, "Te 5p": 1, "Hg 5d": 1, "the rest": 4}, "shares_of_the_highest_filled_state_percent": {"Cr 3d": 53, "O 2p": 41, "Te 5p": 1, "Hg 5d": 1, "the rest": 4}, "shares_of_the_lowest_empty_state_percent": {"Cr 3d": 58, "O 2p": 33, "Te 5p": 2, "Hg 5d": 1, "the rest": 6}}, "ground_state": {"method": "r²SCAN", "program": "our DFT code", "energy_above_hull_meV_per_atom": 12, "magnetic_order": "antiferromagnetic"}, "notes_on_the_results": {"notes": ["The remaining notes are on the crystal's structure and ground state.", "The crystal's relaxation moved far from the starting structure.", "Without a U, the gap in r²SCAN of a compound with moments on an open d shell can be several times too narrow."]}, "run_times": {"this_property": ["Our DFT code, r²SCAN single point with density of states (36 atoms, 72 k-points, 462-point k-mesh for the density of states, spin-polarised): 2.6 min on 16 vCPUs (AMD EPYC)."]}}